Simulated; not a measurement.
{"formula": "AmHP4O12", "space_group": "P-1", "property": "relaxed structure and formation energy", "method": {"name": "r²SCAN", "program": "dft", "known_error": "On compounds of Pa to Cm in our tests, with or without rVV10, it missed over 50 measured formation enthalpies by 0.07 to 0.08 eV per atom and 147 volumes by 2.2% on average."}, "notes": ["DFT took every step of the relaxation. No distortion of lower symmetry was looked for, except any that an order of spins or orbitals brings, so the crystal may be unstable against one.", "The values with spin–orbit coupling rest on a further run, with no atom moved and the spins started along c. All the others leave it out. With Pa to Cm we haven't tested the coupling's effect on the formation energy against measurement, and it can differ much between functionals and between programs.", "The hull is built from a list of measured and predicted phases of these elements, in the same method. Most of those were relaxed by a learned potential and then loosely by DFT, which in a few left the potential's cell as it was.", "In our tests the cohesive energies of Th to Cm missed by up to 1 eV per atom.", "The density takes Am's mass number as 243.", "A label such as P1 counts that element's sites, in the structure's order.", "Our list of phases has no other structure of this formula, so none was compared.", "Nearly all the compounds of Am from which the hull is built are copies of like elements' compounds, so a missing competing phase is likelier than usual.", "A partly filled 5f shell has several states in r²SCAN, and a calculation can end in one that is up to 0.1 eV per atom above the lowest, with another gap and another ranking of the magnetic orders. In our tests against measurement, r²SCAN bound trivalent americium too weakly, by about 0.8 eV for each Am atom, and tetravalent by 0.4. So it can make americium divalent where it really isn't.", "The moments on americium are the spins alone, without the orbital moment. In trivalent americium, the usual kind, the orbital moment cancels the spin, so americium may really have no moment.", "Americium has no stable isotope, so this crystal is radioactive.", "With spin–orbit coupling a gap in r²SCAN is usually too narrow, so it needn't be nearer the real one than the gap without.", "r²SCAN can choose the wrong magnetic order, or give one to a crystal that really has none."], "caution": "Some of these results are doubtful; see the notes after them.", "values": {"formation_energy_eV_per_atom": -2.403, "energy_above_hull_meV_per_atom": 0, "cohesive_energy_eV_per_atom": 5.31, "band_gap_eV": 0.78, "gap_is_direct": true, "least_direct_gap_eV": 0.78, "density_g_per_cm3": 3.97, "volume_Å3_per_atom": 13.01, "magnetic_order": "ferromagnetic", "kind_of_order_is_decided_in_this_method": false, "net_moment_μB_per_formula_unit": 6.0, "formation_energy_with_spin_orbit_eV_per_atom": -2.411, "band_gap_with_spin_orbit_eV": 0.61, "dimensions_of_bonding": 3, "is_polar": false, "nearest_neighbours_Å": {"H–O": 1.0, "P–O": 1.47, "Am–O": 2.35}, "neighbours": {"Am": "7 O at 2.35 to 2.50 Å", "H": "1 O at 1.00 Å, facing 1 O at 1.77 Å (O–H···O 159°)", "P1, P2, P3 and P4": "4 O at 1.47 to 1.62 Å", "O1, O2, O3, O6, O7, O8 and O9": "1 P at 1.47 to 1.49 Å and 1 Am at 2.35 to 2.50 Å", "O4, O5, O10 and O12": "2 P at 1.56 to 1.62 Å (132 to 138° apart)", "O11": "1 H at 1.00 Å and 1 P at 1.55 Å"}, "lowest_mixture_of_other_formulas": [{"formula": "AmP3O9", "space_group": "C222_1", "share_of_atoms": 0.481, "formation_energy_eV_per_atom": -2.587, "structure_is_by_analogy": true}, {"formula": "AmP5O14", "space_group": "Pmna", "share_of_atoms": 0.37, "formation_energy_eV_per_atom": -2.452, "structure_is_by_analogy": true}, {"formula": "H3PO4", "space_group": "P2_1/c", "share_of_atoms": 0.148, "formation_energy_eV_per_atom": -1.61, "structure_is_from": "the Materials Project"}], "energy_above_that_mixture_meV_per_atom": -11}, "structure": {"cell": {"a": 7.203, "b": 8.61, "c": 8.953, "alpha": 99.16, "beta": 112.29, "gamma": 106.88}, "sites": [["Am", "2i", 0.0947, 0.263, 0.2594], ["H", "2i", 0.4805, 0.8569, 0.7479], ["P", "2i", 0.0753, 0.3808, 0.6597], ["P", "2i", 0.2163, 0.192, 0.8952], ["P", "2i", 0.3824, 0.7147, 0.4168], ["P", "2i", 0.4261, 0.873, 0.155], ["O", "2i", 0.0586, 0.0268, 0.763], ["O", "2i", 0.0995, 0.5621, 0.697], ["O", "2i", 0.1669, 0.3141, 0.5525], ["O", "2i", 0.172, 0.349, 0.8404], ["O", "2i", 0.1766, 0.7442, 0.4226], ["O", "2i", 0.1945, 0.8075, 0.0325], ["O", "2i", 0.2455, 0.2166, 0.0714], ["O", "2i", 0.3168, 0.5431, 0.3013], ["O", "2i", 0.4484, 0.2326, 0.404], ["O", "2i", 0.454, 0.2289, 0.9041], ["O", "2i", 0.4381, 0.9367, 0.8088], ["O", "2i", 0.4646, 0.8588, 0.3372]], "relaxed_in": "r²SCAN", "before_relaxation": {"source": "a guess, made by putting other elements into another crystal's structure, with its cell estimated from like compounds, by learned potentials and a fit to DFT's volumes", "space_group": "P-1", "cell": {"a": 7.213, "b": 8.742, "c": 8.943, "alpha": 98.96, "beta": 112.38, "gamma": 107.18}, "sites": [["Am", "2i", 0.0928, 0.2705, 0.2554], ["H", "2i", 0.4936, 0.8669, 0.7374], ["P", "2i", 0.0644, 0.3751, 0.655], ["P", "2i", 0.2073, 0.1804, 0.8921], ["P", "2i", 0.3882, 0.7111, 0.4185], ["P", "2i", 0.4264, 0.8697, 0.1537], ["O", "2i", 0.0555, 0.0132, 0.7714], ["O", "2i", 0.094, 0.5518, 0.7075], ["O", "2i", 0.1459, 0.3187, 0.5371], ["O", "2i", 0.1642, 0.327, 0.8228], ["O", "2i", 0.1864, 0.7434, 0.4233], ["O", "2i", 0.1984, 0.801, 0.0286], ["O", "2i", 0.2313, 0.2182, 0.0658], ["O", "2i", 0.3224, 0.54, 0.3119], ["O", "2i", 0.4394, 0.2307, 0.4043], ["O", "2i", 0.4437, 0.2146, 0.9065], ["O", "2i", 0.4486, 0.9408, 0.8011], ["O", "2i", 0.464, 0.8431, 0.3299]]}}, "notes_on_the_results": {"notes": ["The lowest orders that were compared lie within 1 meV per magnetic atom of each other, so in this method the crystal would order only below about 10 K, if at all, unless other pairs of spins couple more strongly.", "Through its 7 O, Am shares corners with 7 P. Through their 4 O, P1 to P3 each share corners with 2 Am and 2 P (P–O–P 132 to 138°). Through its 4 O, P4 shares corners with 1 Am and 2 P (P–O–P 137 to 138°).", "The formation energy is relative to distorted double hcp Am (antiferromagnetic in r²SCAN, unlike the real metal), H₂ molecules, black P (measured enthalpies usually start from red P or else from white P, which lies higher) and O₂ molecules.", "The relaxed crystal is itself among the listed phases, one built by analogy with a form of EuHP₄O₁₂.", "The magnetic order is undecided, since the lowest states are too close to rank with confidence.", "The band gap is direct, at the zone-boundary point k = (0.5, 0, 0). Both edges of the gap belong to the majority spin. r²SCAN puts the filled 5f levels of americium too high and the empty ones too low, so the real gap may be much wider than r²SCAN's, as it was by 1.5 to 2 eV in our tests of three dioxides. Here k is in the reciprocal axes of the conventional cell.", "Spin–orbit coupling changes the gap by at most a third, and on average narrows the direct gaps by under a third of the least one, so the bands are taken not to be inverted by it."]}, "run_times": {"relaxation_and_ground_state": ["r²SCAN single point, 25 runs (spin-polarised): from 21 s (36 atoms, 32 k-points, light settings) to 7.9 min (36 atoms, 80 k-points) on 16 vCPUs, summing to 36 min.", "r²SCAN relaxation (36 atoms, 48 k-points, spin-polarised, 17 steps): 19 min on 16 vCPUs (Intel Xeon).", "r²SCAN single point with band energies, 3 runs (36 atoms, spin-polarised): from 1.9 min (36 k-points, bands at 18 k-points) to 5.3 min (80 k-points, bands at 187 k-points) on 16 vCPUs (Intel Xeon), summing to 10 min.", "r²SCAN+SOC single point with band energies, 2 runs (36 atoms, 36 k-points): 21 min (bands at 18 k-points) and 78 min (with a search for the band edges over many further k-points) on 16 vCPUs (Intel Xeon).", "Together these used 44 vCPU-hours."]}}